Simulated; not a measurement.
{"step": "Al(CH3)Br2* → Al(CH3)Br* + Br*", "face": "Mo(321)", "about": "Part of a network of reactions for the thermal atomic layer deposition of Mo on itself. The slab was cut from the crystal at rev-vdW-DF2's lattice (a = 3.149 Å), and is 8.2 Å thick, with its lowest 45% of atoms held. It has narrow (110) terraces, between close-packed steps. In rev-vdW-DF2's tests of this slab with Cl, CO and an adatom, a finer k-mesh than the energies' moved an energy of adsorption by up to 0.02 eV (0.9%), a wider cell (where the site was the same) by 0.010 eV (0.5%), and more held layers by 0.007 eV (0.4%), where the percentages are of those energies' mean size.", "method": "Plane-wave PAW DFT in our DFT code. rev-vdW-DF2 made the structures and vibrations, from starts that learned potentials proposed, and r²SCAN+rVV10, optB88-vdW and RPBE are single points on those structures. optB88-vdW is close kin to rev-vdW-DF2, so their agreement shows little, and RPBE has no dispersion, so it binds large fragments too weakly. A star marks what is adsorbed. Each fragment is alone in its cell on a clean face, where a film that grows is crowded and rough. Energies are electronic, with no zero-point energy unless they say so. The slab is Mo66, with its lowest 30 atoms held, in a cell of 1.11 nm² by 25 Å, with a dipole correction. Its k-mesh is 2×2 shifted for structures and 3×3 for energies, which are extrapolated from a Gaussian smearing of 0.2 eV. Each energy had a search for lower electronic states. rev-vdW-DF2's also tested for a magnet, and the other methods have spin only where it found one. Wavenumbers are with the slab held still, so by the reduced mass the stretch of a bond to one of its atoms is too low, by up to about half where that atom is much the lighter. Reactants and products are each at their lowest found, and apart, from runs that aren't among those timed here. Free molecules and solids were relaxed in rev-vdW-DF2 too, in cells and meshes of their own, and each method has one cutoff for them and the slab. Atoms count as bonded within 1.22 times the sum of their covalent radii plus 0.1 Å, and hollows of different stacking aren't told apart.", "search": "The learned potential PET-MAD began 18 scans and 40 guesses with the bonds half made, and refined the lowest, which it also tried at 24 other places. Another learned potential climbed from 32 copies of the lowest tops. DFT tried 3 of the lowest paths, and a lower one may exist. Moves between sites and conformers are taken to be faster than the step. One calculator jumped between all these structures, which is the likely cause of any warning on its trajectory's energy.", "known_errors": ["Against 15 barriers of small molecules on Ru, Rh, Ir and NiAl, derived from measurements (three are those of functionals that match molecular beams, one of them RPBE), the mean absolute error was 0.41 eV (46% of the mean size) in rev-vdW-DF2, 0.50 (55%) in r²SCAN+rVV10, 0.35 (39%) in optB88-vdW and 0.16 (18%) in RPBE. On average rev-vdW-DF2 put the 7 from the gas 0.56 eV (77%) too low, the 5 splittings on the surface 0.29 eV (31%) too low and the 3 recombinations 0.28 eV (22%) too high. In rev-vdW-DF2, 29 differences between them of over 0.2 eV (0.87 on average) were 58% off, and 86% had the right sign. So rev-vdW-DF2 missed our pass mark (0.2 eV and 25%, with differences under 50% off and 85% right in sign). RPBE met it. Trends between faces are barely tested. No measured case had a halogen, a precursor or a large ligand, or was on Mo or a silicide.", "In all 26 whole reactions that were checked against tabulated enthalpies (of metal halides, carbonyls and RuO₄), all four methods put the way from the gaseous precursor to the film too far uphill, by a mean 1.6 to 1.9 eV a molecule (47% to 57% of the mean size). Their spread doesn't show this error, and how it's shared among the steps is unknown.", "A random 162 steps were searched again on PET-MAD alone, about three times as hard and from another seed. In rev-vdW-DF2 its top was over 0.1 eV lower (about 14% of a typical barrier) in 24, and that much higher in 11. Only 10 of the lower ones were converged saddles that lead to the products, and those were at most 0.5 eV lower.", "As a test of the program alone, VASP made r²SCAN+rVV10 single points on the same structures for 1099 steps of smaller fragments without spin. Its barriers differed from our DFT code's by a mean 0.004 eV (0.6% of their mean size), and by at most 0.03."], "outcome": "On the lowest proposed path DFT found no saddle, and its start relaxed straight to the products. The top is no stationary point: DFT relaxed it with its reacting coordinates held where PET-MAD's path was highest, and with springs on any other bond within the adsorbate that was about to part.", "top_above_the_free_molecule_eV": {"rev-vdW-DF2": -3.3, "r²SCAN+rVV10": -3.57, "optB88-vdW": -3.24, "RPBE": -2.02, "range": "1.55 eV, 51% of their mean size (0.33 eV without RPBE)", "signs": "agree"}, "rates": {"about": "By transition-state theory, at kT/h over the highest in free energy of the top and the two sides, with no tunnelling, diffusion or count of equivalent paths. Where two fragments meet, a constant is per site, and is to be multiplied by both coverages. The adsorbate's atoms vibrate harmonically on a rigid slab, with imaginary modes and those under 50 cm⁻¹ raised to that, which understates the entropy of what is loosely bound.", "°C": [200, 300, 400], "backward": {"rev-vdW-DF2_zero_point_change_to_the_top_eV": 0.02, "rev-vdW-DF2_prefactor_over_the_top_at_300_°C_per_s": "2.2e+13", "log10_rate_constant_per_s": {"rev-vdW-DF2": [6.5, 7.7, 8.6], "r²SCAN+rVV10": [4.1, 5.7, 6.9], "optB88-vdW": [7.4, 8.5, 9.2], "RPBE": [6.3, 7.6, 8.5], "range": [3.3, 2.8, 2.3], "range_without_RPBE": [3.3, 2.8, 2.3]}}}, "in_rev-vdW-DF2": {"apart": {"Al(CH3)Br*": "Al to 6 Mo; Br to 1 Mo; C to 2 Mo", "Br*": "Br to 2 Mo"}, "along_the_path": {"top": {"eV_against_the_top_on_the_structures_mesh": 0.0, "parting_Al1–Br2_Å": 3.16, "bonded": "Al to 3 Mo; Br to 3 Mo; Br to 2 Mo"}, "after": {"eV_against_the_top_on_the_structures_mesh": -0.97, "parting_Al1–Br2_Å": 3.6, "bonded": "Al to 6 Mo; Br to 3 Mo; Br to 2 Mo"}}, "at_the_top": {"bonds_to_the_slab_Å": {"Al1–Mo(s)": [2.6, 2.81, 3.01], "Br2–Mo(s)": [2.64, 2.72, 3.12], "Br3–Mo(s)": [2.65, 2.68]}, "own_bonds_Å": {"Al1–Br3": 2.89, "Al1–C4": 1.96, "C4–H5": 1.1, "C4–H6": 1.1, "C4–H7": 1.1}, "bader_charge_e": -0.56, "bader_charges_e": {"Al1": 1.26, "Br2": -0.54, "Br3": -0.59, "C4": -0.73, "H5": 0.0, "H6": 0.01, "H7": 0.01}, "work_function_eV": {"clean": 4.45, "with_it": 4.37}, "d_band_centre_of_the_bonded_atoms_when_clean_eV": -0.19, "largest_move_of_a_slab_atom_Å": 0.12, "wavenumbers_cm-1": "11 36 50 74 84 86 102 108 117 146 161 225 625 636 646 1164 1392 1394 2931 3005 3026", "structure_Å": "Al1 0.00 0.00 1.58; Br2 -2.80 1.44 1.32; Br3 1.00 2.61 2.32; C4 -0.51 -0.54 3.40; H5 -1.24 -1.36 3.34; H6 0.38 -0.91 3.93; H7 -0.95 0.28 3.98; Mo(s) -1.04 1.20 -0.74; Mo(s) 1.00 -0.67 -0.73; Mo(s) 2.01 1.65 0.06; Mo(s) -3.97 0.63 -1.46; Mo(s) -2.99 3.15 -0.69; Mo(s) 0.00 3.65 0.07"}}, "notes": ["Al(CH3)Br2* has no energy, as it relaxed to Al(CH3)* + 2 Br*.", "Past the top further bonds part, to give Al(CH3)* + 2 Br*, so the path doesn't end at the equation's products, and any backward rate follows only from detailed balance.", "No barrier was sought between the gas and its adsorbed state."], "run_times": ["a search for a fragment's poses with the learned potential PET-MAD (73 atoms): 277 s on 16 vCPUs (AMD EPYC).", "a search for a step's saddles with the learned potential PET-MAD (73 atoms): 886 s on 16 vCPUs (Intel Xeon).", "rev-vdW-DF2 search for a saddle and its ends in our DFT code, with the learned potential PET-MAD choosing the steps (73 atoms): 3,494 s on 16 vCPUs (Intel Xeon).", "rev-vdW-DF2 relaxation of a slab in our DFT code (66 atoms): 29 s on 16 vCPUs (AMD EPYC).", "rev-vdW-DF2 single point on a slab in our DFT code, with a search for lower electronic states, 3 runs (66 to 73 atoms): 16 to 383 s each on 16 vCPUs (AMD EPYC).", "r²SCAN+rVV10 single point on a slab in our DFT code, with a search for lower electronic states, 2 runs (66 to 73 atoms): 117 to 400 s each on 16 vCPUs (AMD EPYC).", "optB88-vdW single point on a slab in our DFT code, with a search for lower electronic states, 2 runs (66 to 73 atoms): 36 to 207 s each on 16 vCPUs (AMD EPYC, Intel Xeon).", "RPBE single point on a slab in our DFT code, with a search for lower electronic states, 2 runs (66 to 73 atoms): 34 to 56 s each on 16 vCPUs (AMD EPYC).", "searches for saddles and their ends with a learned potential, and not DFT (73 atoms): 28 s on one shared H100.", "rev-vdW-DF2 force constants of an adsorbate by finite differences in our DFT code, 2 runs (73 atoms): 1,050 to 1,146 s each on 16 vCPUs (Intel Xeon)."]}